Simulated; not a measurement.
{"formula": "C11H8N4O7", "space_group": "P-1", "property": "band gap", "method": {"name": "HSE06, without phonons or spin–orbit coupling, but for the values that name the coupling", "program": "dft", "known_error": ""}, "notes": ["Coordinates of k are in the reciprocal axes of the conventional cell."], "caution": "The crystal's structure or ground state is in some doubt; see the notes after the results.", "values": {"band_gap_eV": 2.75, "gap_type": "indirect", "valence_top_at": "zone-boundary point k = (0.5, 0, 0)", "conduction_bottom_at": "zone-boundary point k = (0, 0.5, −0.5)", "least_direct_gap_eV": 2.81, "least_direct_gap_at": "zone-boundary point k = (0.5, 0.5, 0.5)", "band_gap_with_spin_orbit_eV": 2.75}, "structure": {"cell": {"a": 6.71, "b": 8.948, "c": 10.059, "alpha": 89.94, "beta": 80.42, "gamma": 87.72}, "sites": [["C", "2i", 0.0044, 0.1543, 0.2484], ["C", "2i", 0.0399, 0.2532, 0.1405], ["C", "2i", 0.0883, 0.0096, 0.2389], ["C", "2i", 0.1505, 0.2023, 0.0212], ["C", "2i", 0.2043, 0.961, 0.1201], ["C", "2i", 0.2404, 0.0515, 0.9985], ["C", "2i", 0.2844, 0.3573, 0.4885], ["C", "2i", 0.33, 0.2044, 0.486], ["C", "2i", 0.3376, 0.4418, 0.3727], ["C", "2i", 0.4287, 0.1393, 0.3678], ["C", "2i", 0.4382, 0.372, 0.2571], ["H", "2i", 0.0232, 0.6332, 0.8508], ["H", "2i", 0.0679, 0.9363, 0.3252], ["H", "2i", 0.2076, 0.4099, 0.5806], ["H", "2i", 0.2873, 0.1366, 0.5742], ["H", "2i", 0.3031, 0.5607, 0.372], ["H", "2i", 0.467, 0.021, 0.3548], ["H", "2i", 0.4437, 0.8307, 0.8276], ["H", "2i", 0.487, 0.4293, 0.1633], ["O", "2i", 0.1576, 0.8881, 0.5367], ["O", "2i", 0.1675, 0.6623, 0.6149], ["O", "2i", 0.169, 0.2656, 0.7978], ["O", "2i", 0.2081, 0.4394, 0.9405], ["O", "2i", 0.3233, 0.7625, 0.2325], ["O", "2i", 0.3444, 0.0109, 0.8897], ["O", "2i", 0.3566, 0.7461, 0.0156], ["N", "2i", 0.114, 0.7957, 0.627], ["N", "2i", 0.1789, 0.3094, 0.9118], ["N", "2i", 0.3003, 0.814, 0.1228], ["N", "2i", 0.4814, 0.2241, 0.2584]], "relaxed_in": "r²SCAN+rVV10", "starting_structure": "a measured one from the Crystallography Open Database"}, "ground_state": {"method": "r²SCAN+rVV10", "program": "dft", "energy_above_hull_meV_per_atom": 529, "band_gap_eV": 2.04, "magnetic_order": "none"}, "notes_on_the_results": {"notes": ["Spin–orbit coupling doesn't change the gap in r²SCAN on this structure, and so is taken not to change HSE06's.", "The remaining notes are on the crystal's structure and ground state.", "Its volume ends 8% smaller and its cell's a ends 7% shorter than in the measured structure from which it began. The calculation leaves out thermal and zero-point expansion."]}, "run_times": {"this_property": ["HSE06 single point with band energies (60 atoms, 18 k-points, bands at 6 k-points): 65 s on 32 vCPUs (Intel Xeon).", "r²SCAN single point, 2 runs (60 atoms): 10 s (18 k-points) and 42 s (72 k-points) on 16 vCPUs (Intel Xeon).", "r²SCAN single point with band energies, 2 runs (60 atoms, 18 k-points): 39 s (bands at 67 k-points) and 56 s (bands at 95 k-points) on 16 vCPUs (Intel Xeon).", "r²SCAN+SOC single point with band energies (60 atoms, 18 k-points, with a search for the band edges over many further k-points): 59 s on 16 vCPUs (Intel Xeon).", "Together these used 90 vCPU-minutes.", "Of these, the runs added for a study of the band edges with spin–orbit coupling (methods run: r²SCAN, r²SCAN+SOC) used 55 vCPU-minutes.", "A calculation may also rest on runs that weren't added for it."]}}